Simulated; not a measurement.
{"formula": "Cu2ScGaO4", "space_group": "P-3m1", "property": "point defect", "of": {"defect": "Ga on Sc's site"}, "method": {"name": "HSE06 supercell at one k-point, with the atoms held where r²SCAN left them after a search in PBEsol, and corrected for its size", "program": "VASP 6.6.1, with our DFT code for the band gap and the permittivities, and pydefect 0.10.1 for the correction", "known_error": "This sort of defect wasn't checked systematically, but donors' levels deeper than 0.1 eV were 0.3 eV from measured ones on average, and anion vacancies' 0.5 eV; it binds localised holes less deeply than our study in r²SCAN, by up to 2 eV in the widest gaps."}, "notes": ["Charges from +2 to −2 were calculated, in a supercell of 96 atoms whose images lie 10.7 Å apart. There, at one mean-value k-point, away from Γ, VASP relaxed 14 defect structures with PBEsol, and then, with r²SCAN, the best at each charge that the defect held. A relaxation stops, often at its first step in the second functional, once it is predicted to gain under 4 meV more in the first or 8 meV in the second, and that gain is counted. One that runs out of steps may have up to 50 meV left. The size correction (after Kumagai and Oba) uses a static permittivity of 7.4 to 13.1 by axis.", "An electron that might trap itself beside it wasn't sought. Only the nearest neighbours are listed, so longer bonds may be left out.", "The remaining notes are on the crystal's structure and ground state.", "r²SCAN binds monovalent Cu in oxides too weakly against divalent Cu and the metal, by about 0.1 eV for each Cu atom in our test against measurement. So it makes Cu₂O unstable against CuO and Cu, though the real one is stable.", "r²SCAN puts Cu's and Ag's filled d levels too high, so such a compound's gap is typically 0.8 to 1.5 eV too narrow, and can close."], "caution": "Some of these results are doubtful; see the notes after them.", "structure": {"cell": {"a": 3.092, "c": 11.411}, "sites": [["Cu", "2d", "1/3", "2/3", 0.2538], ["Sc", "1a", 0, 0, 0], ["Ga", "1b", 0, 0, 0.5], ["O", "2d", "1/3", "2/3", 0.0937], ["O", "2d", "1/3", "2/3", 0.4154]], "relaxed_in": "r²SCAN", "starting_structure": "a calculated one from the Open Quantum Materials Database"}, "values": {"host_band_gap_eV": 2.52, "stable_charges": null, "transition_levels": [{"charges": "+1/0", "above_valence_band_eV": null, "below_conduction_band_eV": null}]}, "ground_state": {"method": "r²SCAN", "program": "our DFT code", "energy_above_hull_meV_per_atom": 38, "magnetic_order": "none"}, "notes_on_the_results": {"notes": ["VASP then ran HSE06 on two of the defect's structures and on the perfect cell, with the atoms held. Those are the states that were stable in r²SCAN or might become so, and the hybrid hasn't tested any other charge. The valence-band top is the perfect cell's highest level, moved by r²SCAN's step from its k-point to the true top, and the gap of 2.5 eV is HSE06's by our DFT code.", "A carrier is widely spread in the hybrid. In so small a cell its exchange with itself and the size correction then make its level too deep, so that isn't settled.", "As the Fermi level rises through the gap, the defect's charge seems to go from +1 to 0. (+1/0) isn't settled, and came out 0.04 eV above the valence-band top and 2.48 eV below the conduction-band bottom. No negative state was found to be stable in the gap.", "Counting from the valence-band top, the study from r²SCAN's energies, in the same gap, has (+1/0) at 0.13 eV. That study's energy at a charge of +1 isn't plain r²SCAN's, whose self-interaction tends to spread a carrier. The trapped hole's energy is taken from its orbital, as calculated in the same structure without that carrier.", "At a charge of 0, it has 6 O at 1.99 Å, where Sc had 6 O at 2.08 Å. At a charge of +1, with one unpaired electron and 51% of the atoms' spin on two Cu, it has 6 O at 1.99 Å, where Sc had 6 O at 2.08 Å.", "At a charge of +1, HSE06 leaves a force of 0.7 eV/Å, net of any in the perfect cell, on an atom, so that state might gain up to some tenths of an eV by relaxing. At a charge of +1 a carrier has a wide orbital, which in so small a cell gains up to 0.12 eV too much by exchange with itself, so it may be bound that much less.", "HSE06 often makes so wide a gap too narrow, by a few tenths of an eV or, in the widest, by over 2 eV, so levels may lie further from one edge or both than is given, and one just inside the true gap may be missed."]}, "run_times": {"this_property": ["Our DFT code, r²SCAN single point (8 atoms, 144 k-points): 5 s on 4 vCPUs (AMD EPYC).", "Our DFT code, HSE06 single point with band energies (8 atoms, 225 k-points, bands at 3 k-points): 69 s on 16 vCPUs (AMD EPYC).", "Our DFT code, r²SCAN single point with band energies (8 atoms, 225 k-points, bands at 4 k-points): 9 s on 4 vCPUs (AMD EPYC).", "Our DFT code, r²SCAN DFPT Γ-point phonons, permittivity and Born charges with their ground state (8 atoms, 225 k-points, further k-points of its own for the field's response): 17 s on 16 vCPUs (AMD EPYC).", "pydefect, finite-size charge corrections, 14 runs: 2 to 4 s each on 4 vCPUs, summing to 36 s.", "Its runs, timed or not, include those on the perfect crystal, and the semilocal search for the defect's structures."]}}